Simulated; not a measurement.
{"formula": "LaIrGe", "space_group": "I4_1md", "property": "phonon-limited electrical resistivity", "method": {"name": "Harmonic phonons and their coupling to the electrons by linear response in r²SCAN, without spin–orbit coupling, and then the Boltzmann equation, whose result our own script scales to the converged plasma energy", "program": "dft", "known_error": "In our tests it gave 0.35 to 1.6 times the measured resistivities of 37 compounds, and typically 0.85 times."}, "notes": ["The mesh of phonons stands for a supercell 13 Å wide. The electrons' smearing of 0.4 eV, with which the phonons were calculated, can hide a weak charge-density wave. For the sums over the Fermi surface, the phonons and their coupling were interpolated onto a much denser mesh.", "The resistivity that is given without an axis is the inverse of the conductivity's mean over directions, the mean free path is a mean too, and the plasma energy a root mean square.", "Spin–orbit coupling is left out, which may matter with Ir.", "In our tests on 20 superconductors, λ in r²SCAN was typically 1.5 times the value inferred from experiment.", "The remaining notes are on the crystal's structure and ground state.", "A real form can lie above another if it is made at high pressure or temperature. DFT can also misrank two forms, as r²SCAN puts rutile above anatase, and hcp Co above bcc."], "caution": "Some of these results are doubtful; see the notes after them.", "values": {"resistivity_300K_microohm_cm": 86, "resistivity_by_axis_300K_microohm_cm": {"a": 87, "c": 84}, "resistivity_rise_300K_percent_per_K": 0.34, "resistivity_77K_microohm_cm": 18, "resistivity_of_8nm_wire_along_best_of_three_axes_300K_microohm_cm": 110, "current_weighted_mean_free_path_300K_nm": 4.6, "drude_lifetime_300K_fs": 11, "electronic_thermal_conductivity_by_wiedemann_franz_300K_W_per_m_K": 8.6, "plasma_energy_eV": 2.3, "plasma_energy_by_axis_eV": {"a": 2.3, "c": 2.4}, "root_mean_square_fermi_speed_1e6_m_per_s": 0.39, "states_of_both_spins_at_fermi_level_per_eV_per_atom": 0.31, "electron_phonon_coupling_lambda": 0.37, "transport_electron_phonon_coupling": 0.37, "phonon_energy_below_which_half_of_the_transport_coupling_lies_meV": 8.6, "phonon_energy_below_which_half_of_the_resistivity_at_77K_lies_meV": 8.3}, "structure": {"cell": {"a": 4.373, "c": 14.241}, "sites": [["La", "4a", 0, 0, 0], ["Ir", "4a", 0, 0, 0.406], ["Ge", "4a", 0, 0, 0.5784]], "relaxed_in": "r²SCAN", "starting_structure": "a calculated one from the Materials Project"}, "ground_state": {"method": "r²SCAN", "program": "dft", "energy_above_hull_meV_per_atom": 6, "magnetic_order": "none"}, "notes_on_the_results": {"notes": ["The density of states is averaged over much less than 0.1 eV, and a mean over that range differs from it.", "In μΩ cm, the resistivity is 1207 times the transport coupling, λ_tr, over the square of the plasma energy in eV, times 0.98 for how fully 300 K excites the phonons, and times 1.04 for the rest: the current favours the states that scatter least, and the bands change within kT of the Fermi level. The rise with temperature and the value at 77 K are by Ziman's formula, which at 77 K lay 10 to 80% above the full Boltzmann equation in our tests.", "The wire is a square one along c, the best of three directions at right angles, whose walls scatter every electron diffusely. Wires in other directions may differ: in our two tests on cubic metals, they gave up to 7% more in NiAl, and about twice as much in ReO₃.", "The mean free path isn't scaled to the converged plasma energy, and its convergence with the mesh for the Fermi surface wasn't checked. With an eighth of the points on the mesh for the Fermi surface, the resistivity comes out within 1%, and the wire's differs by under 1%. The full mesh's density of states is within 3% of the converged one. There were 2 runs, in which the phonons' mesh, the k-points and the Fermi surface's mesh stood for supercells of the following widths. At 12, 35 and 94 Å, the softest phonons depended much on their interpolation, and λ was 0.37. The run at 13, 39 and 96 Å gave this result. The phonons were calculated directly at none of the wavevectors that would double the primitive cell, so an instability there could be missed.", "The remaining notes are on the crystal's structure and ground state.", "The crystal lies 6 meV per atom above another structure of this formula, one built by analogy with a form of LaIrSi, in space group P2_13."]}, "run_times": {"this_property": ["r²SCAN single point, 2 runs (6 atoms): 7 s (64 k-points) and 33 s (800 k-points) on 4 vCPUs (Intel Xeon).", "r²SCAN relaxation (6 atoms, 288 k-points, 3 steps): 13 s on 4 vCPUs (Intel Xeon).", "r²SCAN DFPT electron–phonon coupling with its ground state, Boltzmann resistivity and Eliashberg equations (6 atoms, 243 k-points, 9-point q-mesh, 4,608-point fine k- and q-mesh): 28 min on 16 vCPUs (Intel Xeon).", "r²SCAN DFPT electron–phonon coupling with its ground state, Boltzmann resistivity and Eliashberg equations (6 atoms, 9×9×9 k-mesh, 3×3×3 q-mesh, 22×22×22 fine k- and q-mesh): 14 min on 60 vCPUs (AMD EPYC).", "Together these used 21 vCPU-hours."]}}